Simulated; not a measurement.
{"formula": "AuTi3S6", "space_group": "R-3", "property": "electric field gradients and quadrupole couplings", "method": {"name": "r²SCAN", "program": "dft", "known_error": "These runs use's own PAW data, which differ from the ground state's."}, "notes": ["The gradients are for atoms at rest. Vzz is the tensor's principal value of largest size. A coupling is the size of eQVzz/h, for the isotope's tabulated quadrupole moment Q (Stone, IAEA, INDC(NDS)-0833, 2021). A site's number counts its element's sites in the structure's order.", "Spin–orbit coupling is left out, which can move the gradients at and beside Au. In our tests it moved some heavy elements' by next to nothing, and Bi's in Bi₂Se₃ by over half."], "caution": "Some of these results are doubtful; see the notes after them.", "values": {"sites": {"Au": {"Vzz_1e21_V_per_m2": -2.76, "asymmetry": 0.0, "Vzz_axis": "along c", "isotope": "197Au", "quadrupole_coupling_size_MHz": 36.4, "highest_NQR_line_MHz": 18.2}, "Ti1": {"Vzz_1e21_V_per_m2": -1.64, "asymmetry": 0.0, "isotope": "49Ti", "quadrupole_coupling_size_MHz": 9.77, "highest_NQR_line_MHz": 2.09}, "Ti2": {"Vzz_1e21_V_per_m2": -1.34, "asymmetry": 0.0, "isotope": "49Ti", "quadrupole_coupling_size_MHz": 8.01, "highest_NQR_line_MHz": 1.72}, "S": {"Vzz_1e21_V_per_m2": 5.02, "asymmetry": 0.1, "isotope": "33S", "quadrupole_coupling_size_MHz": 8.42, "highest_NQR_line_MHz": 4.22}}}, "structure": {"cell": {"a": 5.959, "c": 18.662}, "sites": [["Au", "3a", 0, 0, 0], ["Ti", "3b", 0, 0, 0.5], ["Ti", "6c", 0, 0, 0.1679], ["S", "18f", -0.0003, 0.3381, 0.9095]], "relaxed_in": "r²SCAN", "starting_structure": "a calculated one from the Alexandria database"}, "ground_state": {"method": "r²SCAN", "program": "dft", "energy_above_hull_meV_per_atom": 83, "magnetic_order": "none"}, "notes_on_the_results": {"notes": ["By Löwdin's projections in the DFT code, Au's d orbitals hold 9.65 electrons, and dxy + dx²−y² − (dxz + dyz)/2 − dz² is +0.06, with z along the axis of Vzz. These counts move charge from anions to cations, so they compare only between sites with like neighbours, and to about 0.03 electron. A positive imbalance makes Vzz more positive, but uneven p orbitals, which aren't counted, often outweigh it.", "The gradient at Au is less sure than the known error says. Those of linear gold(I) were 11 to 38% too small, and those of square-planar gold(III) up to 1.9 mm/s off, most of all where the measured one is near zero.", "At Ti1, Ti2 and S, a coarser mesh of k-points may change the gradient by up to a quarter, or by 0.04 × 10²¹ V/m² where it is small."]}, "run_times": {"this_property": ["r²SCAN single point with electric field gradients (10 atoms, 2,560 k-points): 2.0 min on 4 vCPUs (Intel Xeon).", "r²SCAN single point with electric field gradients on a coarser k-mesh as a check (10 atoms, 11×11×11 k-mesh): 70 s on 4 vCPUs (Intel Xeon).", "r²SCAN single point (10 atoms, 648 k-points): 11 s on 16 vCPUs (AMD EPYC).", "Together these used 16 vCPU-minutes."]}}